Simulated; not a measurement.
{"formula": "Y3Mg3Ir2Ag", "space_group": "P-62m", "property": "relaxed structure and formation energy", "method": {"name": "r²SCAN", "program": "dft", "known_error": "On alloys and other crystals with few anions or none in our tests, it missed measured formation enthalpies by 0.05 eV per atom and volumes by 1.5% on average. Its competing phases and elements may have used any of our builds. Put on one zero, their energies agreed within 0.13 meV per atom in nine of ten, but about one magnetic run in fifty ended in another state."}, "notes": ["A learned potential took the relaxation's first steps, and DFT finished it. No distortion of lower symmetry was looked for, except any that an order of spins or orbitals brings, so the crystal may be unstable against one.", "The values with spin–orbit coupling rest on a further run, with no atom moved. All the others leave it out.", "The hull is built from a list of measured and predicted phases of these elements, in the same method. Most of those were relaxed by a learned potential and then loosely by DFT, which in a few left the potential's cell as it was.", "In our tests the cohesive energies of 22 transition metals missed by 0.4 eV per atom on average, and a compound carries its elements' errors in proportion.", "The states at the Fermi level are averaged over about 0.1 eV.", "The formation energy is relative to hcp Y (ferromagnetic in r²SCAN, unlike the real metal; the moments lower that metal by about 40 meV per Y atom), hcp Mg, fcc Ir and fcc Ag.", "Our list of phases has no other structure of this formula, so none was compared."], "structure": {"cell": {"a": 7.401, "c": 4.034}, "sites": [["Y", "3f", 0.4215, 0, 0], ["Mg", "3g", 0.7469, 0, 0.5], ["Ir", "2d", "1/3", "2/3", 0.5], ["Ag", "1a", 0, 0, 0]], "relaxed_in": "r²SCAN", "before_relaxation": {"source": "a calculated one from the Open Quantum Materials Database", "space_group": "P-62m", "cell": {"a": 7.438, "c": 4.037}, "sites": [["Y", "3f", 0.421, 0, 0], ["Mg", "3g", 0.7448, 0, 0.5], ["Ir", "2d", "1/3", "2/3", 0.5], ["Ag", "1a", 0, 0, 0]]}}, "values": {"formation_energy_eV_per_atom": -0.559, "energy_above_hull_meV_per_atom": 12, "cohesive_energy_eV_per_atom": 4.4, "band_gap_eV": 0.0, "states_at_fermi_level_per_eV_per_atom": 0.64, "unenhanced_sommerfeld_coefficient_mJ_per_K2_per_mol_of_atoms": 1.5, "density_g_per_cm3": 7.22, "volume_Å3_per_atom": 21.26, "magnetic_order": "none", "formation_energy_with_spin_orbit_eV_per_atom": -0.549, "band_gap_with_spin_orbit_eV": 0.0, "states_at_fermi_level_with_spin_orbit_per_eV_per_atom": 0.62, "dimensions_of_bonding": 3, "is_polar": false, "nearest_neighbours_Å": {"Mg–Ag": 2.75, "Mg–Ir": 2.81, "Y–Ir": 3.0}, "neighbours": {"Y": "4 Ir at 3.00 Å, 1 Ag at 3.12 Å and 6 Mg (2 at 3.14 and 4 at 3.39 Å)", "Mg": "2 Ag at 2.75 Å, 2 Ir at 2.81 Å, 6 Y (2 at 3.14 and 4 at 3.39 Å) and 2 Mg at 3.24 Å", "Ir": "3 Mg at 2.81 Å and 6 Y at 3.00 Å", "Ag": "6 Mg at 2.75 Å and 3 Y at 3.12 Å"}, "shortest_distances_of_other_pairs_Å": {"Y–Y": 3.83}, "lowest_mixture_of_other_formulas": [{"formula": "YMgIr", "space_group": "Pnma", "share_of_atoms": 0.667, "formation_energy_eV_per_atom": -0.714, "structure_is_from": "OQMD"}, {"formula": "YMgAg", "space_group": "P-62m", "share_of_atoms": 0.333, "formation_energy_eV_per_atom": -0.284, "structure_is_from": "the Materials Project"}], "energy_above_that_mixture_meV_per_atom": 12}, "notes_on_the_results": {"notes": ["No lower state came from starting with parallel or opposed spins."]}, "run_times": {"relaxation_and_ground_state": ["The learned potential PET-MAD, first guess at the structure, which DFT may not use (9 atoms): 15 s on 4 vCPUs (Intel Xeon).", "r²SCAN single point, 11 runs: from 9 s (9 atoms, 225 k-points, light settings) to 29 s (9 atoms, 225 k-points, spin-polarised, light settings) on 4 vCPUs (AMD EPYC), summing to 3.2 min.", "r²SCAN single point, 3 runs (18 atoms, spin-polarised, light settings): from 27 s to 35 s (both of those: 180 k-points) on 16 vCPUs (AMD EPYC), summing to 93 s.", "r²SCAN relaxation (9 atoms, 225 k-points, 4 steps): 20 s on 4 vCPUs (AMD EPYC).", "r²SCAN single point with band energies (9 atoms, 270 k-points, bands at 120 k-points): 12 s on 16 vCPUs (AMD EPYC).", "r²SCAN single point with density of states (9 atoms, 112 k-points, 896-point k-mesh for the density of states): 14 s on 4 vCPUs (AMD EPYC).", "r²SCAN+SOC single point with density of states (9 atoms, 112 k-points, 896-point k-mesh for the density of states): 21 s on 16 vCPUs (AMD EPYC).", "Together these used 50 vCPU-minutes."]}}